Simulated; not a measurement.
{"formula": "CrFe2Pt9", "space_group": "P4/mmm", "property": "electric field gradients and quadrupole couplings", "method": {"name": "r²SCAN", "program": "dft", "known_error": "These runs use the DFT code's usual PAW data, as the ground state did."}, "notes": ["The gradients are for atoms at rest. Vzz is the tensor's principal value of largest size. A coupling is the size of eQVzz/h, for the isotope's tabulated quadrupole moment Q (Stone, IAEA, INDC(NDS)-0833, 2021). A site's number counts its element's sites in the structure's order.", "Spin–orbit coupling is left out, which can move the gradients at and beside Pt. In our tests it moved some heavy elements' by next to nothing, and Bi's in Bi₂Se₃ by over half.", "The gradients are those of the magnetic state, whose order, uneven filling of the orbitals or slight distortion can give a site a gradient or an asymmetry that the structure's symmetry forbids. Where it makes a site's atoms differ, the largest is given. An NQR line leaves out the hyperfine field of that order, which would split it.", "The remaining notes are on the crystal's structure and ground state.", "r²SCAN can give a metal moments that are too large, or that the real one lacks, and can choose the wrong order."], "caution": "Some of these results are doubtful; see the notes after them.", "values": {"sites": {"Cr": {"Vzz_1e21_V_per_m2": -1.24, "asymmetry": 0.0, "isotope": "53Cr", "quadrupole_coupling_size_MHz": 4.5, "highest_NQR_line_MHz": 2.25}, "Fe": {"Vzz_1e21_V_per_m2": -0.83, "asymmetry": 0.0}, "Pt1": {"Vzz_1e21_V_per_m2": -5.66, "asymmetry": 0.0, "Vzz_axis": "along c"}, "Pt2": {"Vzz_1e21_V_per_m2": -5.03, "asymmetry": 0.13, "Vzz_axis": "at right angles to c"}, "Pt3": {"Vzz_1e21_V_per_m2": -3.64, "asymmetry": 0.0, "Vzz_axis": "along c"}, "Pt4": {"Vzz_1e21_V_per_m2": -3.81, "asymmetry": 0.29, "Vzz_axis": "at right angles to c"}}}, "structure": {"cell": {"a": 3.899, "c": 11.62}, "sites": [["Cr", "1a", 0, 0, 0], ["Fe", "2g", 0, 0, 0.3331], ["Pt", "1c", 0.5, 0.5, 0], ["Pt", "2e", 0, 0.5, 0.5], ["Pt", "2h", 0.5, 0.5, 0.3345], ["Pt", "4i", 0, 0.5, 0.1694]], "relaxed_in": "r²SCAN", "starting_structure": "a calculated one from the Alexandria database"}, "ground_state": {"method": "r²SCAN", "program": "dft", "energy_above_hull_meV_per_atom": 0, "magnetic_order": "antiferromagnetic"}, "notes_on_the_results": {"notes": ["By Löwdin's projections in the DFT code, Pt1's d orbitals hold 8.98 electrons, and dxy + dx²−y² − (dxz + dyz)/2 − dz² is +0.06, with z along the axis of Vzz; Pt2's d orbitals hold 8.99 electrons, and dxy + dx²−y² − (dxz + dyz)/2 − dz² is +0.08, with z along the axis of Vzz; Pt4's d orbitals hold 8.98 electrons, and dxy + dx²−y² − (dxz + dyz)/2 − dz² is +0.07, with z along the axis of Vzz. These counts move charge from anions to cations, so they compare only between sites with like neighbours, and to about 0.03 electron. A positive imbalance makes Vzz more positive, but uneven p orbitals, which aren't counted, often outweigh it.", "The gradient at Pt1, Pt2, Pt3 and Pt4 is what is left of large parts that cancel.", "At Cr and Fe, a coarser mesh of k-points may change the gradient by up to a quarter, or by 0.04 × 10²¹ V/m² where it is small.", "We haven't compared a gradient at Pt1, Pt2, Pt3 and Pt4 with measurement, so the known error doesn't cover it."]}, "run_times": {"this_property": ["r²SCAN single point with electric field gradients (24 atoms, 512 k-points, spin-polarised): 89 s on 16 vCPUs (Intel Xeon).", "r²SCAN single point with electric field gradients on a coarser k-mesh as a check (24 atoms, 294 k-points, spin-polarised): 2.1 min on 16 vCPUs (Intel Xeon).", "r²SCAN single point (24 atoms, 294 k-points, spin-polarised): 98 s on 16 vCPUs (AMD EPYC).", "Together these used 83 vCPU-minutes."]}}